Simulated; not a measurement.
{"formula": "Ho5Rh3", "space_group": "P6_3/mcm", "property": "electric field gradients and quadrupole couplings", "method": {"name": "r²SCAN", "program": "our DFT code", "known_error": "In our tests on 74 crystals, none a known magnet or with a U, 83 quadrupole couplings lay typically 10% from the measured ones, but small ones can be far off, and in four salts with nearly degenerate d orbitals Fe's Mössbauer splittings were mostly 1.6 to 3 times too large."}, "notes": ["The gradients are for atoms at rest. Vzz is the tensor's principal value of largest size. A site's number counts its element's sites in the structure's order.", "The gradients are those of the magnetic state, whose order, uneven filling of the orbitals or slight distortion can give a site a gradient or an asymmetry that the structure's symmetry forbids. Where it makes a site's atoms differ, the largest is given.", "In our tests on five metals of lanthanides with 4f in the core, each relaxed in both codes, our DFT code's and VASP's gradients at atoms other than the lanthanide and Pt differed by up to a quarter, and small ones and their asymmetries by more.", "The remaining notes are on the crystal's structure and ground state.", "A real form can lie above another if it is made at high pressure or temperature. DFT can also misrank two forms, as r²SCAN puts rutile above anatase, and hcp Co above bcc.", "Ho is calculated as trivalent, with its 4f electrons held in the core, so their moment and levels are left out. Its PAW file is pslibrary's, regenerated with an added f projector that was set by agreement with VASP."], "caution": "The crystal's structure or ground state is in some doubt; see the notes after the results.", "values": {"sites": {"Ho1": {"Vzz_1e21_V_per_m2": null}, "Ho2": {"Vzz_1e21_V_per_m2": null}, "Rh": {"Vzz_1e21_V_per_m2": -7.6, "asymmetry": 0.1, "Vzz_axis": "along c"}}}, "structure": {"cell": {"a": 8.17, "c": 6.231}, "sites": [["Ho", "4d", "1/3", "2/3", 0], ["Ho", "6g", 0.2537, 0, 0.25], ["Rh", "6g", 0.6046, 0, 0.25]], "relaxed_in": "r²SCAN", "starting_structure": "a measured one from the Crystallography Open Database"}, "ground_state": {"method": "r²SCAN", "program": "our DFT code", "energy_above_hull_meV_per_atom": 35, "magnetic_order_without_4f_moments": "ferromagnetic", "kind_of_order_is_decided_in_this_method": false}, "notes_on_the_results": {"notes": ["In 10²¹ V/m², Vzz comes out as +14.4 (asymmetry 0.00) at Ho1 and +4.95 (asymmetry 0.05) at Ho2. That isn't given as a value, since the 4f electrons are frozen as a round shell, which leaves out their own gradient.", "By Löwdin's projections, Rh's d orbitals hold 8.46 electrons, and dxy + dx²−y² − (dxz + dyz)/2 − dz² is −0.03, with z along the axis of Vzz. These counts move charge from anions to cations, so they compare only between sites with like neighbours, and to about 0.03 electron. A positive imbalance makes Vzz more positive, but uneven p orbitals, which aren't counted, often outweigh it.", "The remaining notes are on the crystal's structure and ground state.", "The crystal lies 35 meV per atom above another structure of this formula, one built by analogy with a form of Ho₅Ir₃, in space group P4/ncc.", "The magnetic order is undecided, since the lowest states are too close to rank with confidence. DFT often gives a metal weak moments, outside its 4f shells, that the real one lacks, so this one's may not be real. In the real crystal, ordered 4f spins can induce such weak moments, and set their order."]}, "run_times": {"this_property": ["Our DFT code, r²SCAN single point with electric field gradients, 2 runs (16 atoms, spin-polarised): 62 s (640 k-points) and 4.2 min (288 k-points) on 16 vCPUs (AMD EPYC).", "Our DFT code, r²SCAN single point (16 atoms, 288 k-points, spin-polarised): 67 s on 16 vCPUs (AMD EPYC).", "Together these used 1.7 vCPU-hours."]}}